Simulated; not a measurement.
{"material": "amorphous Ta₇₂Ga₁₇Hf₁₁ oxide", "family": "optical oxide films and glasses", "design": {"base": "Ta", "second": "Ga", "second_percent": 17, "third": "Hf", "third_percent": 11, "fourth": null, "fourth_percent": 0}, "nominal_atomic_percent": {"Ga": 5.19, "Hf": 3.36, "O": 69.47, "Ta": 21.98}, "method": "One cell of this glass, which learned potentials quenched from the melt and DFT then relaxed. One cell's values scatter about the glass's. Springs kept the hot anions from pairing. So fast a quench leaves more disorder than a real glass has, and the composition may really crystallise or unmix. VASP then calculated the cells in r²SCAN+rVV10 at one k-point, without spin. A learned potential proposes how the ions follow a strain or a field, and directions in which it slides are pinned. That can leave one cell's modulus a fifth too high. The moduli are Voigt's averages, an upper bound. Neighbours are counted within 1.32 times the cation's usual distance to its three nearest anions, and their means are over the cations. The mean bond length averages each kind of bond's median. The formation energy is from the elements' crystals and molecules, with no correction. The electrons' responses are plain r²SCAN's. The spectrum is of independent electrons on a finer mesh, with the empty bands raised by HSE06's shift. Tauc's line is fitted where α is 30,000 to 200,000 per cm, and no gap is given where it ends well below the cells' lowest transitions. The index is at 633 nm, from ε∞ in a finite field, with that spectrum's dispersion.", "check_against_measurements": {"summary": "Against measurements on dense films and bulk glasses of oxides and oxynitrides, this method's mean error, and its root-mean-square error in a change, were: density 1% low and 5% (45 cases); Young's modulus 18% low and 21% (29 cases); index 1% high and 3% (34 cases); dielectric constant κ 3% low and 37% (76 cases); Tauc gap 13% low and 23% (31 cases, and 1 with no value). Over amorphous materials of all sorts, they were 1% high and 2% for 50 bond lengths, and 1% high and 13% for 53 coordination numbers. No formation energy or thermal conductivity was compared.", "properties": {"density": {"bar": "met", "least_change_taken_as_resolved": "12%"}, "Young's modulus": {"bar": "missed, with an error in a change of 21% (23% among films), against a bar of 11% and 64% for predicting no change", "least_change_taken_as_resolved": "26%"}, "refractive index": {"bar": "missed, with an error in a change of 4.1% among films, against a bar of 3.5% and 19% for predicting no change", "least_change_taken_as_resolved": "7%"}, "dielectric constant κ": {"bar": "missed, with an error in a change of 37% (45% among films), against a bar of 15% and 90% for predicting no change", "least_change_taken_as_resolved": "57%"}, "Tauc gap": {"bar": "missed, with an error in a change of 23%, against a bar of 9% and 39% for predicting no change", "least_change_taken_as_resolved": "26%"}, "mean bond length": {"bar": "missed, with an error in a change of 2.7% among films, against a bar of 2% and 22% for predicting no change", "least_change_taken_as_resolved": "4%"}, "mean coordination number": {"bar": "missed, with an error in a change of 13% (15% among films), against a bar of 10% and 69% for predicting no change", "least_change_taken_as_resolved": "17%"}}}, "atoms_in_the_cell": {"Ga": 5, "Hf": 3, "O": 71, "Ta": 23}, "density_g_per_cm3": 7.474, "youngs_modulus_gpa": 97.74, "mean_coordination": 5.774, "mean_bond_length_angstrom": 1.991, "formation_energy_ev_per_atom": -2.954, "static_dielectric_constant": 15.242, "refractive_index": 2.066, "tauc_gap_ev": 4.648, "bulk_modulus_gpa": 82.989, "shear_modulus_gpa": 37.485, "electronic_dielectric_constant": 4.107, "hse06_gap_between_levels_at_gamma_ev": 4.86, "failures": [], "structure_from_the_learned_potential": {"cubic_cell_side_angstrom": 11.184, "positions_angstrom": {"Ga": [[5.145, 10.436, 10.158], [3.499, 5.675, 5.823], [5.598, 3.395, 7.014], [10.199, 6.964, 2.128], [1.784, 1.865, 7.169]], "Hf": [[8.353, 1.496, 2.93], [4.146, 9.129, 4.206], [6.783, 5.128, 4.609]], "O": [[9.334, 10.999, 9.44], [9.702, 2.261, 8.44], [7.678, 8.694, 0.88], [10.173, 7.067, 0.276], [10.349, 4.609, 7.279], [8.71, 3.817, 10.379], [10.385, 9.913, 0.587], [8.093, 9.922, 4.551], [8.479, 0.429, 1.015], [4.391, 6.045, 9.8], [1.048, 10.53, 8.869], [3.428, 2.287, 4.248], [9.246, 10.909, 6.83], [1.411, 8.898, 6.624], [4.272, 10.632, 8.577], [1.596, 0.329, 1.456], [5.887, 6.498, 0.98], [6.469, 3.179, 3.957], [0.164, 0.945, 6.861], [7.247, 5.501, 2.654], [1.949, 3.312, 6.178], [8.901, 8.678, 9.434], [11.181, 4.174, 4.396], [0.074, 4.041, 0.091], [8.959, 1.663, 4.832], [7.888, 8.543, 6.99], [7.71, 3.17, 1.678], [2.329, 7.163, 10.943], [3.52, 7.643, 2.083], [3.753, 7.087, 4.588], [2.997, 8.288, 8.751], [5.239, 4.908, 6.015], [0.674, 1.442, 4.463], [10.798, 9.81, 4.949], [2.613, 4.866, 4.38], [2.911, 0.451, 6.839], [6.73, 7.228, 4.544], [4.117, 9.39, 6.317], [2.887, 5.826, 7.48], [8.73, 7.692, 3.022], [10.034, 0.148, 3.083], [10.005, 7.419, 5.409], [8.87, 5.893, 8.973], [6.61, 11.06, 7.42], [5.675, 8.781, 2.84], [10.942, 1.271, 10.864], [5.152, 10.925, 4.826], [6.605, 0.715, 2.978], [4.854, 2.577, 2.057], [4.534, 3.263, 8.487], [9.755, 5.178, 2.04], [1.525, 5.501, 2.054], [1.347, 2.072, 8.919], [2.225, 9.297, 4.086], [0.423, 6.952, 8.797], [0.352, 7.659, 3.071], [6.968, 10.398, 9.896], [10.159, 2.281, 1.894], [7.317, 3.677, 7.611], [1.938, 2.869, 2.155], [3.741, 5.106, 1.065], [3.998, 0.267, 2.782], [3.185, 2.829, 11.157], [5.818, 3.945, 11.052], [4.946, 5.131, 3.217], [5.314, 1.849, 6.055], [0.983, 6.484, 5.567], [4.274, 0.437, 0.042], [8.63, 5.213, 5.24], [4.799, 8.84, 10.925], [2.253, 4.739, 9.975]], "Ta": [[4.866, 11.17, 6.727], [10.906, 0.365, 1.384], [4.21, 4.115, 10.073], [1.664, 3.024, 4.326], [4.157, 7.246, 0.261], [8.276, 8.27, 5.099], [5.198, 1.574, 3.924], [8.143, 10.133, 8.031], [2.275, 6.544, 9.073], [9.95, 7.177, 9.667], [3.331, 1.252, 1.371], [5.969, 4.18, 1.774], [9.516, 3.769, 0.924], [8.922, 3.931, 8.467], [11.028, 0.943, 9.013], [3.238, 5.948, 2.911], [0.744, 8.308, 4.805], [2.432, 9.801, 7.815], [10.533, 5.427, 5.605], [10.336, 0.438, 5.245], [1.806, 4.183, 0.747], [8.512, 10.127, 11.137], [6.923, 7.566, 2.272]]}}, "structure_relaxed_by_dft": {"cubic_cell_side_angstrom": 11.116, "positions_angstrom": {"Ga": [[5.164, 10.487, 10.118], [2.927, 5.31, 5.766], [5.367, 3.561, 7.069], [10.455, 6.794, 2.124], [1.814, 2.004, 7.09]], "Hf": [[8.381, 1.395, 2.854], [3.996, 9.357, 3.86], [6.589, 5.42, 4.834]], "O": [[9.251, 10.915, 9.439], [9.337, 2.166, 8.287], [7.735, 8.501, 0.864], [10.483, 7.207, 0.339], [10.211, 4.463, 7.33], [8.231, 3.527, 10.313], [10.315, 9.898, 0.552], [8.421, 10.239, 4.644], [8.135, 0.307, 1.057], [4.397, 6.085, 9.882], [0.998, 10.483, 8.6], [3.251, 1.767, 3.823], [9.533, 10.872, 7.039], [1.494, 8.58, 6.706], [4.307, 10.689, 8.518], [1.728, 0.275, 1.222], [5.953, 6.504, 1.097], [6.145, 3.528, 4.07], [0.19, 1.138, 6.624], [7.202, 5.547, 2.87], [2.26, 3.293, 5.906], [8.902, 8.559, 9.378], [11.047, 3.845, 4.355], [10.829, 3.891, 10.896], [9.028, 1.672, 4.755], [8.32, 8.469, 6.842], [7.6, 3.165, 1.914], [2.43, 7.291, 10.987], [3.549, 7.804, 2.2], [2.982, 7.047, 4.642], [3.144, 8.395, 8.784], [4.911, 4.984, 6.002], [0.714, 1.174, 4.313], [10.69, 9.388, 4.965], [2.565, 4.578, 3.914], [2.892, 0.51, 6.818], [7.146, 7.399, 4.615], [4.036, 9.43, 6.204], [2.93, 5.766, 7.565], [9.036, 7.784, 2.98], [10.081, 0.106, 2.953], [10.214, 7.074, 5.265], [8.994, 5.702, 9.282], [6.682, 10.8, 7.161], [5.808, 8.697, 2.967], [10.895, 1.182, 10.611], [4.962, 11.042, 4.722], [6.511, 0.922, 3.138], [4.73, 2.692, 2.177], [4.488, 3.276, 8.626], [9.548, 5.218, 1.824], [1.292, 5.381, 1.584], [1.096, 2.169, 8.746], [2.048, 9.343, 4.116], [0.55, 6.961, 8.784], [0.864, 7.091, 3.134], [6.955, 10.218, 9.725], [9.994, 2.218, 1.693], [7.114, 3.952, 7.53], [1.622, 2.737, 2.045], [3.777, 5.2, 1.258], [3.96, 10.812, 2.441], [3.053, 2.802, 0.014], [5.725, 4.02, 0.125], [4.805, 5.649, 3.379], [5.21, 1.968, 6.088], [1.066, 5.956, 5.732], [4.514, 0.702, 0.058], [8.499, 5.051, 5.292], [4.868, 8.935, 10.999], [2.209, 4.828, 10.035]], "Ta": [[4.881, 0.013, 6.639], [10.986, 0.423, 1.202], [4.18, 4.139, 10.229], [1.58, 2.794, 4.039], [4.238, 7.329, 0.407], [8.794, 8.466, 4.951], [5.184, 1.846, 4.006], [8.182, 9.978, 8.0], [2.433, 6.646, 9.088], [10.049, 7.128, 9.706], [3.431, 1.191, 1.473], [5.672, 4.501, 2.054], [9.127, 3.708, 0.866], [8.697, 3.883, 8.484], [10.775, 0.88, 8.623], [2.742, 6.115, 2.809], [1.044, 7.934, 4.976], [2.501, 9.797, 7.712], [10.382, 5.104, 5.594], [10.244, 0.286, 5.097], [1.421, 3.927, 0.457], [8.452, 10.003, 11.087], [7.083, 7.522, 2.403]]}}, "run_times": ["melt and quench on the learned potential PET-MAD-S 1.6, 6 runs (98 to 102 atoms): 5,627 to 9,363 s each on 4 vCPUs (AMD EPYC).", "r²SCAN+rVV10 relaxation in VASP, 6 runs (98 to 102 atoms): 803 to 2,530 s each on 16 vCPUs (AMD EPYC, Intel Xeon).", "r²SCAN response to a field in VASP, 4 runs (98 to 102 atoms): 1,320 to 1,817 s each on 16 vCPUs (Intel Xeon).", "r²SCAN+rVV10 force constants in VASP, 4 runs (98 to 102 atoms): 923 to 1,598 s each on 16 vCPUs (AMD EPYC, Intel Xeon).", "r²SCAN+rVV10 elastic constants in VASP, 6 runs (98 to 102 atoms): 1,711 to 2,805 s each on 16 vCPUs (AMD EPYC, Intel Xeon).", "HSE06 levels in VASP, 4 runs (98 to 102 atoms): 269 to 382 s each on 16 vCPUs (Intel Xeon).", "r²SCAN optical spectrum in VASP, 4 runs (98 to 102 atoms): 473 to 681 s each on 16 vCPUs (Intel Xeon)."]}